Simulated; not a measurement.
{"formula": "InTiVI6", "space_group": "C2", "property": "refractive index and optical absorption", "method": {"name": "r²SCAN+U+rVV10 by independent particles, moved to HSE06's gap, without excitons, local fields, phonons or spin–orbit coupling", "program": "dft", "known_error": "We have no test on magnets, and in our tests on 54 other crystals with direct gaps over 1.2 eV, it missed the refractive index measured below the gap by 3% on average."}, "notes": ["In a magnet one shift for all transitions is crude, and those within an ion's own shell, which colour many such crystals, are missing. If p, d or f levels of I form a band edge, spin–orbit coupling mixes them, which can brighten a weak or forbidden transition, though not one that parity forbids.", "HSE06 can hold up moments and open a false gap in a compound that is really a metal, as many with one d electron or a mixed valence are.", "The onsets share the error of HSE06's gap. In our tests on 44 magnetic insulators of 3d metals, HSE06 missed the measured gap, mostly an edge of absorption, by 0.7 eV on average, and was usually too wide.", "Coordinates of k are in the reciprocal axes of the conventional cell.", "The remaining notes are on the crystal's structure and ground state.", "The crystal's structure is within 0.1 Å of space group P312.", "In our tests on five chlorides and bromides, the gap in r²SCAN with a U was up to 1.5 eV too narrow.", "r²SCAN+U+rVV10 can choose the wrong magnetic order, or give one to a crystal that really has none.", "With a U, an order of the d orbitals can distort a crystal far more than it really does."], "caution": "The crystal's structure or ground state is in some doubt; see the notes after the results.", "structure": {"cell": {"a": 7.353, "b": 12.709, "c": 7.264, "beta": 90.12}, "sites": [["In", "2a", 0, 0, 0], ["Ti", "2b", 0, 0.334, 0.5], ["V", "2b", 0, 0.6696, 0.5], ["I", "4c", 0.1327, 0.5007, 0.7228], ["I", "4c", 0.1823, 0.1864, 0.7232], ["I", "4c", 0.1866, 0.8172, 0.7271]], "relaxed_in": "r²SCAN+U+rVV10 (U = 1.4 eV on Ti and 1 eV on V)", "starting_structure": "a calculated one from the Alexandria database"}, "values": {"refractive_index_at_long_wavelengths": 2.37, "electronic_permittivity": 5.59, "refractive_index_at_589_nm": 2.28, "refractive_index_at_589_nm_by_polarisation": {"along a": 2.2, "along b": 2.3, "along c": 2.34}, "birefringence_at_long_wavelengths": 0.048, "birefringence_at_589_nm": 0.141, "abbe_number": null, "onset_of_direct_absorption_at_1_per_μm_eV": 1.67, "onset_above_band_gap_eV": 0.25, "onset_of_direct_absorption_at_10_per_μm_eV": 1.87, "direct_absorption_at_589_nm_per_μm": 8.6, "efficiency_of_an_ideal_solar_cell_0.5_μm_thick_by_direct_absorption_percent": 24.7}, "ground_state": {"method": "r²SCAN+U+rVV10", "program": "dft", "energy_above_hull_meV_per_atom": 56, "magnetic_order": "ferromagnetic", "kind_of_order_is_decided_in_this_method": false}, "notes_on_the_results": {"notes": ["Every transition is moved up by 0.61 eV, which makes the least direct gap 1.55 eV, as in HSE06. The band gap in HSE06 is 1.43 eV, and without a phonon or the flip of a spin nothing is absorbed between the two.", "The transition across r²SCAN+U+rVV10's least direct gap, at the zone-boundary point k = (0, 0, 0.5), is weak: its Kane energy 2|p|²/m is 0.17 eV, as a mean over polarisations. The first transition at that point whose mean Kane energy is 1 eV or more lies 2.03 eV higher.", "The polarisations' onsets lie close together: their spread, from where one reaches 1 per μm to where all do, is 0.05 eV.", "Up to 9 eV, the mean ε₂, smoothed by 0.1 eV, has 5 peaks, of which the lowest in energy and the most prominent are 2.6 at 1.9 eV, 2.4 at 3.0 eV, 3.7 at 3.7 eV and 6.4 at 4.7 eV.", "Light of 589 nm lies above the direct gap, so the index there is the real part of a complex one, which we haven't tested and which can change fast with the wavelength. The mean index doesn't rise from 656 nm to 486, where it is 2.70 and 2.57, so it has no Abbe number.", "Sunlight (AM1.5G) offers 31.8 mA/cm² above the band gap of 1.43 eV, of which a film 500 nm thick on a mirror, with no reflection at its front, absorbs 23.9 by direct transitions. With only the radiative loss of a perfect absorber with that gap, a film's efficiency would be 24.7%.", "The remaining notes are on the crystal's structure and ground state.", "The crystal's relaxation began in space group P312 with 9 atoms in the primitive cell, and didn't keep that symmetry.", "The magnetic order is undecided, since the lowest states are too close to rank with confidence.", "The gap depends on the order: in r²SCAN+U+rVV10 and on the same k-points, another state, with opposed spins and no net moment, has a gap that is 0.06 eV wider."]}, "run_times": {"this_property": ["HSE06 single point with band energies (9 atoms, 3×3×3 k-mesh, bands at 8 k-points, spin-polarised): 2.8 min on 16 vCPUs (Intel Xeon).", "r²SCAN+U+rVV10 single point with independent-particle optics (9 atoms, 192 k-points, 140 bands, k·p interpolation between the k-points, spin-polarised): 3.0 min on 16 vCPUs (Intel Xeon).", "r²SCAN+U+rVV10 single point with independent-particle optics (9 atoms, 192 k-points, 1 k-point for the optics, 26 empty bands, spin-polarised): 1.8 min on 16 vCPUs (Intel Xeon).", "Together these used 2.0 vCPU-hours."]}}